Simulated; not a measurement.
{"formula": "C12H16Cl2O3S", "space_group": "P-1", "property": "electric field gradients and quadrupole couplings", "method": {"name": "r²SCAN+rVV10", "program": "dft", "known_error": "In our tests on 74 crystals, 83 quadrupole couplings of various elements lay typically 10% from the measured ones, and within 25% four times in five, though small ones can be far off."}, "notes": ["The gradients are for atoms at rest. Vzz is the tensor's principal value of largest size. A coupling is the size of eQVzz/h, for the isotope's tabulated quadrupole moment Q (Stone, IAEA, INDC(NDS)-0833, 2021). A site's number counts its element's sites in the structure's order.", "Our tests had no ²H. Where water or a CH₃, NH₃ or NH₄ group turns, a measured coupling is an average, and can be far smaller.", "The remaining notes are on the crystal's structure and ground state.", "In a crystal of molecules, the gap in r²SCAN+rVV10 was typically 35 to 45% narrower than by G₀W₀ in our tests."], "caution": "Some of these results are doubtful; see the notes after them.", "structure": {"cell": {"a": 7.363, "b": 10.133, "c": 10.42, "alpha": 111.95, "beta": 99.62, "gamma": 103.93}, "sites": [["C", "2i", 0.0354, 0.3003, 0.179], ["C", "2i", 0.084, 0.3671, 0.0751], ["C", "2i", 0.1719, 0.281, 0.9625], ["C", "2i", 0.1969, 0.7614, 0.5425], ["C", "2i", 0.2095, 0.8728, 0.4949], ["C", "2i", 0.2043, 0.2892, 0.2734], ["C", "2i", 0.2127, 0.3506, 0.8604], ["C", "2i", 0.3005, 0.8012, 0.6839], ["C", "2i", 0.3234, 0.0232, 0.5852], ["C", "2i", 0.3258, 0.1398, 0.5295], ["C", "2i", 0.4173, 0.9491, 0.7755], ["C", "2i", 0.4287, 0.0591, 0.7251], ["H", "2i", 0.0472, 0.6202, 0.9782], ["H", "2i", 0.0766, 0.8104, 0.8852], ["H", "2i", 0.084, 0.3708, 0.8136], ["H", "2i", 0.108, 0.6454, 0.4715], ["H", "2i", 0.1303, 0.8438, 0.3852], ["H", "2i", 0.1514, 0.2437, 0.3448], ["H", "2i", 0.1827, 0.1548, 0.5139], ["H", "2i", 0.2686, 0.2127, 0.2066], ["H", "2i", 0.255, 0.2764, 0.7736], ["H", "2i", 0.3014, 0.2648, 0.0132], ["H", "2i", 0.3165, 0.3989, 0.3388], ["H", "2i", 0.3319, 0.4578, 0.9175], ["H", "2i", 0.3542, 0.1036, 0.4244], ["H", "2i", 0.4342, 0.2493, 0.6022], ["H", "2i", 0.4985, 0.9785, 0.8846], ["H", "2i", 0.4796, 0.8258, 0.2029], ["O", "2i", 0.0497, 0.6007, 0.7259], ["O", "2i", 0.3101, 0.5314, 0.646], ["O", "2i", 0.3824, 0.7287, 0.896], ["S", "2i", 0.2775, 0.66, 0.7449], ["Cl", "2i", -0.0061, 0.0916, 0.8581], ["Cl", "2i", 0.2568, 0.5566, 0.1786]], "relaxed_in": "r²SCAN+rVV10", "starting_structure": "a measured one from the Crystallography Open Database"}, "values": {"sites": {"C1": {"Vzz_1e21_V_per_m2": 5.01, "asymmetry": 0.29}, "C2": {"Vzz_1e21_V_per_m2": 4.58, "asymmetry": 0.2}, "C3": {"Vzz_1e21_V_per_m2": 4.81, "asymmetry": 0.36}, "C4": {"Vzz_1e21_V_per_m2": 3.29, "asymmetry": 0.25}, "C5": {"Vzz_1e21_V_per_m2": 2.82, "asymmetry": 0.06}, "C6": {"Vzz_1e21_V_per_m2": 1.06, "asymmetry": 0.57}, "C7": {"Vzz_1e21_V_per_m2": 1.26, "asymmetry": 0.15}, "C8": {"Vzz_1e21_V_per_m2": -2.14, "asymmetry": 0.29}, "C9": {"Vzz_1e21_V_per_m2": 3.6, "asymmetry": 0.17}, "C10": {"Vzz_1e21_V_per_m2": 0.83, "asymmetry": 0.51}, "C11": {"Vzz_1e21_V_per_m2": 3.18, "asymmetry": 0.2}, "C12": {"Vzz_1e21_V_per_m2": 2.69, "asymmetry": 0.07}, "H1": {"Vzz_1e21_V_per_m2": 2.6, "asymmetry": 0.03, "isotope": "2H", "quadrupole_coupling_size_MHz": 0.18, "highest_NQR_line_MHz": 0.136}, "H2": {"Vzz_1e21_V_per_m2": 2.58, "asymmetry": 0.09, "isotope": "2H", "quadrupole_coupling_size_MHz": 0.178, "highest_NQR_line_MHz": 0.137}, "H3": {"Vzz_1e21_V_per_m2": 2.76, "asymmetry": 0.03, "isotope": "2H", "quadrupole_coupling_size_MHz": 0.19, "highest_NQR_line_MHz": 0.144}, "H4": {"Vzz_1e21_V_per_m2": 2.78, "asymmetry": 0.07, "isotope": "2H", "quadrupole_coupling_size_MHz": 0.192, "highest_NQR_line_MHz": 0.147}, "H5": {"Vzz_1e21_V_per_m2": 2.84, "asymmetry": 0.06, "isotope": "2H", "quadrupole_coupling_size_MHz": 0.196, "highest_NQR_line_MHz": 0.15}, "H6": {"Vzz_1e21_V_per_m2": 2.83, "asymmetry": 0.04, "isotope": "2H", "quadrupole_coupling_size_MHz": 0.196, "highest_NQR_line_MHz": 0.149}, "H7": {"Vzz_1e21_V_per_m2": 2.76, "asymmetry": 0.03, "isotope": "2H", "quadrupole_coupling_size_MHz": 0.191, "highest_NQR_line_MHz": 0.145}, "H8": {"Vzz_1e21_V_per_m2": 2.8, "asymmetry": 0.03, "isotope": "2H", "quadrupole_coupling_size_MHz": 0.193, "highest_NQR_line_MHz": 0.147}, "H9": {"Vzz_1e21_V_per_m2": 2.87, "asymmetry": 0.03, "isotope": "2H", "quadrupole_coupling_size_MHz": 0.199, "highest_NQR_line_MHz": 0.15}, "H10": {"Vzz_1e21_V_per_m2": 2.6, "asymmetry": 0.02, "isotope": "2H", "quadrupole_coupling_size_MHz": 0.18, "highest_NQR_line_MHz": 0.136}, "H11": {"Vzz_1e21_V_per_m2": 2.77, "asymmetry": 0.04, "isotope": "2H", "quadrupole_coupling_size_MHz": 0.191, "highest_NQR_line_MHz": 0.145}, "H12": {"Vzz_1e21_V_per_m2": 2.79, "asymmetry": 0.03, "isotope": "2H", "quadrupole_coupling_size_MHz": 0.193, "highest_NQR_line_MHz": 0.146}, "H13": {"Vzz_1e21_V_per_m2": 2.79, "asymmetry": 0.03, "isotope": "2H", "quadrupole_coupling_size_MHz": 0.193, "highest_NQR_line_MHz": 0.146}, "H14": {"Vzz_1e21_V_per_m2": 2.82, "asymmetry": 0.04, "isotope": "2H", "quadrupole_coupling_size_MHz": 0.195, "highest_NQR_line_MHz": 0.148}, "H15": {"Vzz_1e21_V_per_m2": 2.89, "asymmetry": 0.04, "isotope": "2H", "quadrupole_coupling_size_MHz": 0.2, "highest_NQR_line_MHz": 0.152}, "H16": {"Vzz_1e21_V_per_m2": 2.85, "asymmetry": 0.07, "isotope": "2H", "quadrupole_coupling_size_MHz": 0.197, "highest_NQR_line_MHz": 0.151}, "O1": {"Vzz_1e21_V_per_m2": 16.5, "asymmetry": 0.84, "isotope": "17O", "quadrupole_coupling_size_MHz": 10.2, "highest_NQR_line_MHz": 2.77}, "O2": {"Vzz_1e21_V_per_m2": 11.6, "asymmetry": 0.07, "isotope": "17O", "quadrupole_coupling_size_MHz": 7.18, "highest_NQR_line_MHz": 2.15}, "O3": {"Vzz_1e21_V_per_m2": 11.4, "asymmetry": 0.17, "isotope": "17O", "quadrupole_coupling_size_MHz": 7.03, "highest_NQR_line_MHz": 2.1}, "S": {"Vzz_1e21_V_per_m2": 7.55, "asymmetry": 0.16, "isotope": "33S", "quadrupole_coupling_size_MHz": 12.7, "highest_NQR_line_MHz": 6.36}, "Cl1": {"Vzz_1e21_V_per_m2": 34.1, "asymmetry": 0.03, "Vzz_axis": "towards a neighbouring C", "isotope": "35Cl", "quadrupole_coupling_size_MHz": 67.3, "highest_NQR_line_MHz": 33.7}, "Cl2": {"Vzz_1e21_V_per_m2": 35.1, "asymmetry": 0.02, "Vzz_axis": "towards a neighbouring C", "isotope": "35Cl", "quadrupole_coupling_size_MHz": 69.4, "highest_NQR_line_MHz": 34.7}}}, "ground_state": {"method": "r²SCAN+rVV10", "program": "dft", "energy_above_hull_meV_per_atom": 179, "magnetic_order": "none"}, "notes_on_the_results": {"notes": ["By Löwdin's projections, Cl1's p orbital along the axis of Vzz holds 1.31 electrons, and the two across it 1.96 each on average; Cl2's p orbital along the axis of Vzz holds 1.30 electrons, and the two across it 1.95 each on average. These counts move charge from anions to cations, so they compare only between sites with like neighbours, and to about 0.03 electron. In our tests such counts followed large changes of a gradient, but not always those of about 10%.", "Where the asymmetry is near 1, Vzz's sign and axis say little."]}, "run_times": {"this_property": ["r²SCAN+rVV10 single point with electric field gradients (68 atoms, 80 k-points): 21 s on 16 vCPUs (AMD EPYC).", "r²SCAN+rVV10 single point (68 atoms, 80 k-points): 34 s on 16 vCPUs (AMD EPYC).", "Together these used 15 vCPU-minutes."]}}